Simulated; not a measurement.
{"series": "Reductive elimination of H–X from RhHX2, in the gas", "what_changes": "the ligand X", "about": "These values are gathered from the members' own records, and the series may have further members that aren't given here. A pair of members is compared in the methods that have both. The methods disagree on it if two put it in opposite orders, each by more than any stated margin, and it's otherwise too close to tell if one is within that margin. Signs are counted likewise. A percentage is null where the mean size is within the margin. Agreement between methods doesn't show that they're right.", "quantities": [{"quantity": "the reaction's enthalpy at 298 K, in kJ/mol", "methods_and_checks": ["Single points, in Gaussian bases, on PBE0-D3(BJ) structures, with shared vibrational and spin–orbit terms. CCSD(T) is in a triple-zeta basis, with MP2's correction to quadruple zeta. A member may never have been made. The check that follows covers only the members that are marked as within it. On 16 measured enthalpies of reductive elimination (of H2, CH4, SiH4 or a halogen, mostly from groups 13 and 14), ωB97M-V is off by a mean of 11 kJ/mol (3.7%), and passes the marks that were set beforehand."], "members": [{"member": "RhHF2 (X = F)", "note": "RhF has a degenerate ground state, whose spin–orbit lowering (about 14 kJ/mol to first order) is treated only roughly, and may be missed in part or wholly. Every method shares that error. CCSD(T) is unsure for RhHF2, whose T1 diagnostic is 0.050. The DFT code warned of RhHF2 in CCSD(T) (reference not lowest), so that method's value is less sure. Its own record has more doubts.", "ωB97M-V": 57.0, "PBE0-D3(BJ)": 80.6, "r²SCAN-D4": 133.4, "ωB97M(2)": 75.6, "CCSD(T)": 79.4}, {"member": "RhHCl2 (X = Cl)", "note": "ωB97M-V's reaction energy is 31 kJ/mol below CCSD(T)'s 123 (both electronic), so the main value is unsure. In ωB97M-V the singlet of RhHCl2 is only 7 kJ/mol higher, which is too little to be sure of its spin. RhCl has a degenerate ground state, whose spin–orbit lowering (about 14 kJ/mol to first order) is treated only roughly, and may be missed in part or wholly. Every method shares that error. CCSD(T) is unsure for RhHCl2, whose T1 diagnostic is 0.041. The DFT code warned of RhHCl2 in CCSD(T) (reference not lowest), so that method's value is less sure.", "ωB97M-V": 91.3, "PBE0-D3(BJ)": 118.3, "r²SCAN-D4": 166.7, "ωB97M(2)": 112.8, "CCSD(T)": 121.9}, {"member": "RhHBr2 (X = Br)", "note": "ωB97M-V's reaction energy is 35 kJ/mol below CCSD(T)'s 144 (both electronic), so the main value is unsure. The methods disagree on the spin of RhHBr2: the triplet is lower in PBE0-D3(BJ) and r²SCAN-D4. Every value is for the singlet. RhBr has a degenerate ground state, whose spin–orbit lowering (about 14 kJ/mol to first order) is treated only roughly, and may be missed in part or wholly. Every method shares that error. Its own record has more doubts.", "ωB97M-V": 102.4, "PBE0-D3(BJ)": 119.8, "r²SCAN-D4": 159.5, "ωB97M(2)": 135.2, "CCSD(T)": 137.7}, {"member": "RhHI2 (X = I)", "note": "ωB97M-V's reaction energy is 45 kJ/mol below CCSD(T)'s 183 (both electronic), so the main value is unsure. The methods disagree on the spin of RhHI2: the triplet is lower in r²SCAN-D4. Every value is for the singlet. RhI has a degenerate ground state, whose spin–orbit lowering (about 14 kJ/mol to first order) is treated only roughly, and may be missed in part or wholly. Every method shares that error. Its own record has more doubts.", "ωB97M-V": 131.2, "PBE0-D3(BJ)": 151.8, "r²SCAN-D4": 188.5, "ωB97M(2)": 173.7, "CCSD(T)": 176.6}], "agreement": {"margin": 4.0, "all methods": {"on_each_member's_sign": {"agree": 4, "disagree": 0}, "on_each_pair's_order": {"agree": 5, "disagree": 1}}, "PBE0-D3(BJ) against ωB97M-V": {"on_each_member's_sign": {"agree": 4, "disagree": 0}, "on_each_pair's_order": {"agree": 5, "disagree": 0, "too_close_to_tell": 1}, "mean_difference": 22.2, "mean_absolute_difference_as_percent_of_the_mean_size": 23.2, "mean_absolute_difference_in_changes_between_members_as_percent_of_their_mean_size": 13.6}, "r²SCAN-D4 against ωB97M-V": {"on_each_member's_sign": {"agree": 4, "disagree": 0}, "on_each_pair's_order": {"agree": 5, "disagree": 1}, "mean_difference": 66.5, "mean_absolute_difference_as_percent_of_the_mean_size": 69.7, "mean_absolute_difference_in_changes_between_members_as_percent_of_their_mean_size": 32.5}, "ωB97M(2) against ωB97M-V": {"on_each_member's_sign": {"agree": 4, "disagree": 0}, "on_each_pair's_order": {"agree": 6, "disagree": 0}, "mean_difference": 28.8, "mean_absolute_difference_as_percent_of_the_mean_size": 30.2, "mean_absolute_difference_in_changes_between_members_as_percent_of_their_mean_size": 35.5}, "CCSD(T) against ωB97M-V": {"on_each_member's_sign": {"agree": 4, "disagree": 0}, "on_each_pair's_order": {"agree": 6, "disagree": 0}, "mean_difference": 33.4, "mean_absolute_difference_as_percent_of_the_mean_size": 35.0, "mean_absolute_difference_in_changes_between_members_as_percent_of_their_mean_size": 31.5}}}, {"quantity": "the saddle point's enthalpy over the separate reactants at 298 K, in kJ/mol", "methods_and_checks": ["Single points, in Gaussian bases, on PBE0-D3(BJ) structures, with shared vibrational and spin–orbit terms. CCSD(T) is in a triple-zeta basis, with MP2's correction to quadruple zeta. A member may never have been made. The check that follows covers only the members that are marked as within it. A check on 9 measured activation energies (of β-hydride elimination from alkyls of B, Al and Ga, and of the decay of SiH4, Si2H6 and GeH4) missed its marks, as only 5 gave a saddle in PBE0. With ωB97M-V added for such saddles, 9 of the same cases give one, and ωB97M-V is off by a mean of 10 kJ/mol (6.3%), and most on Si2H6, whose saddle lies under its products. Its changes between like molecules are 83% off, and too few are clear for a verdict."], "members": [{"member": "RhHF2 (X = F)", "note": "RhF has a degenerate ground state, whose spin–orbit lowering (about 14 kJ/mol to first order) is treated only roughly, and may be missed in part or wholly. Every method shares that error. CCSD(T) is unsure for RhHF2, whose T1 diagnostic is 0.050. The DFT code warned of RhHF2 in CCSD(T) (reference not lowest), so that method's value is less sure. CCSD(T) is unsure for the saddle, whose T1 diagnostic is 0.044. Its own record has more doubts.", "ωB97M-V": 73.6, "PBE0-D3(BJ)": 77.2, "r²SCAN-D4": 92.9, "ωB97M(2)": 80.4, "CCSD(T)": 80.2}, {"member": "RhHBr2 (X = Br)", "note": "The saddle is a singlet, and leads to products of that spin or to their complex. Reaching the triplet product needs a change of spin, and a saddle in that spin may lie lower. In enthalpy the saddle lies below the separate products, so parting those takes more than this barrier. ωB97M-V's reaction energy is 35 kJ/mol below CCSD(T)'s 144 (both electronic), so the main value is unsure. The methods disagree on the spin of RhHBr2: the triplet is lower in PBE0-D3(BJ) and r²SCAN-D4. Every value is for the singlet. In ωB97M-V, the saddle is a mixture of spins (⟨S²⟩ is 0.82, against 0.00 for a pure singlet), and its energy isn't corrected for that. The DFT code warned of the saddle in ωB97M-V (changed spin), so that method's value is less sure. The DFT code warned of the saddle in ωB97M(2) (changed spin), so that method's value is less sure. The DFT code warned of the saddle in r²SCAN-D4 (changed spin), so that method's value is less sure. Its own record has more doubts.", "ωB97M-V": 80.7, "PBE0-D3(BJ)": 92.5, "r²SCAN-D4": 130.3, "ωB97M(2)": 110.2}, {"member": "RhHI2 (X = I)", "note": "The saddle is a singlet, and leads to products of that spin or to their complex. Reaching the triplet product needs a change of spin, and a saddle in that spin may lie lower. In enthalpy the saddle lies below the separate products, so parting those takes more than this barrier. ωB97M-V's reaction energy is 45 kJ/mol below CCSD(T)'s 183 (both electronic), so the main value is unsure. The methods disagree on the spin of RhHI2: the triplet is lower in r²SCAN-D4. Every value is for the singlet. In ωB97M-V, the saddle is a mixture of spins (⟨S²⟩ is 0.72, against 0.00 for a pure singlet), and its energy isn't corrected for that. The DFT code warned of the saddle in ωB97M-V (changed spin), so that method's value is less sure. The DFT code warned of the saddle in ωB97M(2) (changed spin), so that method's value is less sure. The DFT code warned of the saddle in r²SCAN-D4 (changed spin), so that method's value is less sure. Its own record has more doubts.", "ωB97M-V": 103.0, "PBE0-D3(BJ)": 114.8, "r²SCAN-D4": 138.7, "ωB97M(2)": 132.6, "CCSD(T)": 150.6}], "agreement": {"margin": 4.0, "all methods": {"on_each_member's_sign": {"agree": 3, "disagree": 0}, "on_each_pair's_order": {"agree": 3, "disagree": 0}}, "PBE0-D3(BJ) against ωB97M-V": {"on_each_member's_sign": {"agree": 3, "disagree": 0}, "on_each_pair's_order": {"agree": 3, "disagree": 0}, "mean_difference": 9.07, "mean_absolute_difference_as_percent_of_the_mean_size": 10.6, "mean_absolute_difference_in_changes_between_members_as_percent_of_their_mean_size": 27.9}, "r²SCAN-D4 against ωB97M-V": {"on_each_member's_sign": {"agree": 3, "disagree": 0}, "on_each_pair's_order": {"agree": 3, "disagree": 0}, "mean_difference": 34.9, "mean_absolute_difference_as_percent_of_the_mean_size": 40.7, "mean_absolute_difference_in_changes_between_members_as_percent_of_their_mean_size": 103.1}, "ωB97M(2) against ωB97M-V": {"on_each_member's_sign": {"agree": 3, "disagree": 0}, "on_each_pair's_order": {"agree": 3, "disagree": 0}, "mean_difference": 22.0, "mean_absolute_difference_as_percent_of_the_mean_size": 25.6, "mean_absolute_difference_in_changes_between_members_as_percent_of_their_mean_size": 77.6}, "CCSD(T) against ωB97M-V": {"on_each_member's_sign": {"agree": 2, "disagree": 0}, "on_each_pair's_order": {"agree": 1, "disagree": 0}, "mean_difference": 27.1, "mean_absolute_difference_as_percent_of_the_mean_size": 30.7, "mean_absolute_difference_in_changes_between_members_as_percent_of_their_mean_size": 139.5}}}]}